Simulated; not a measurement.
{"formula": "ScRu3Al2", "space_group": "Cmmm", "property": "Mössbauer parameters", "of": {"nucleus": "99Ru"}, "method": {"name": "r²SCAN", "program": "dft", "known_error": "In our tests its isomer shifts missed 11 measured ones by 0.06 mm/s on average, of a range of 1.9."}, "notes": ["The parameters are for atoms at rest. Velocities are for the γ ray of 89.4 keV. The coupling is eQVzz, for the excited level's tabulated quadrupole moment Q of +231 mb (Stone, IAEA, INDC(NDS)-0833, 2021). A site's number counts its element's sites in the structure's order.", "The hyperfine field rests on the calculated magnetic order, leaves out its orbital and dipolar parts, which can be as large, and isn't given as a value. In our tests on two oxides, with parallel spins, it was 0.9 and 2.9 times the measured one.", "The isomer shift is against Ru metal, from the density at the nucleus by a straight line that is fitted to the measured shifts of 11 sites. Four of those are complex ions, which we calculated in salts of our own choice. We haven't compared this nucleus's calculated couplings with measured ones.", "The gradients are those of the magnetic state, whose order, uneven filling of the orbitals or slight distortion can give a site a gradient or an asymmetry that the structure's symmetry forbids."], "caution": "The crystal's structure or ground state is in some doubt; see the notes after the results.", "values": {"sites": {"Ru1": {"isomer_shift_mm_per_s": -0.27, "quadrupole_coupling_mm_per_s": 0.74, "Vzz_1e21_V_per_m2": 9.6, "asymmetry": 0.23, "Vzz_axis": "along a", "contact_hyperfine_field_T": null}, "Ru2": {"isomer_shift_mm_per_s": -0.36, "quadrupole_coupling_mm_per_s": -0.19, "Vzz_1e21_V_per_m2": -2.47, "asymmetry": 0.09, "Vzz_axis": "along a", "contact_hyperfine_field_T": null}}, "mean_isomer_shift_mm_per_s": -0.33}, "structure": {"cell": {"a": 4.302, "b": 12.923, "c": 3.088}, "sites": [["Sc", "2a", 0, 0, 0], ["Ru", "2c", 0.5, 0, 0.5], ["Ru", "4j", 0, 0.1775, 0.5], ["Al", "4i", 0, 0.3367, 0]], "relaxed_in": "r²SCAN", "starting_structure": "a calculated one from the Alexandria database"}, "ground_state": {"method": "r²SCAN", "program": "dft", "energy_above_hull_meV_per_atom": 9, "magnetic_order": "ferromagnetic", "kind_of_order_is_decided_in_this_method": false}, "notes_on_the_results": {"notes": ["At Ru1 the calculation gives a contact hyperfine field of −1.5 T, counted as positive along the crystal's net spin moment.", "At Ru2 the calculation gives a contact hyperfine field of −2.8 T, counted as positive along the crystal's net spin moment.", "By Löwdin's projections, Ru1's d orbitals hold 7.60 electrons, and dxy + dx²−y² − (dxz + dyz)/2 − dz² is −0.07, with z along the axis of Vzz; Ru2's d orbitals hold 7.55 electrons, and dxy + dx²−y² − (dxz + dyz)/2 − dz² is +0.03, with z along the axis of Vzz. These counts move charge from anions to cations, so they compare only between sites with like neighbours, and to about 0.03 electron. A positive imbalance makes Vzz more positive, but uneven p orbitals, which aren't counted, often outweigh it.", "The remaining notes are on the crystal's structure and ground state.", "The magnetic order is undecided, since the lowest states are too close to rank with confidence. DFT often gives a metal weak moments that the real one lacks, so this one's may not be real."]}, "run_times": {"this_property": ["r²SCAN single point with electric field gradients, 2 runs (6 atoms, spin-polarised): 43 s (2,176 k-points) and 96 s (4,800 k-points) on 16 vCPUs (AMD EPYC).", "r²SCAN single point (6 atoms, 1,080 k-points, spin-polarised): 85 s on 4 vCPUs (AMD EPYC).", "Together these used 43 vCPU-minutes."]}}